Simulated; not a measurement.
{"formula": "LaNb7O19", "space_group": "P321", "property": "band gap under pressure", "method": {"name": "r²SCAN, from cells of slightly less and more volume with the shape and atoms relaxed, at 0 K", "program": "dft", "known_error": "In our tests of r²SCAN on nine mostly stiff crystals without moments, the gap's dE/d ln V was on average 1.0 eV from the measured one and its dE/dP 7 meV per GPa, though a soft crystal's error per GPa can be many times that."}, "notes": ["The remaining notes are on the crystal's structure and ground state.", "The gap in r²SCAN is typically 20 to 30% too narrow, by our tests."], "caution": "Some of these results are doubtful; see the notes after them.", "structure": {"cell": {"a": 6.255, "c": 20.11}, "sites": [["La", "2d", "1/3", "2/3", 0.1537], ["Nb", "2d", "1/3", "2/3", 0.8414], ["Nb", "3e", 0.6448, 0, 0], ["Nb", "3f", 0.359, 0, 0.5], ["Nb", "6g", 0.0004, 0.359, 0.3124], ["O", "2d", "1/3", "2/3", 0.0226], ["O", "2d", "1/3", "2/3", 0.2854], ["O", "2d", "1/3", "2/3", 0.511], ["O", "2d", "1/3", "2/3", 0.6821], ["O", "3e", 0.2429, 0, 0], ["O", "3f", 0.757, 0, 0.5], ["O", "6g", -0.0002, 0.7546, 0.6927], ["O", "6g", 0.0347, 0.4133, 0.4032], ["O", "6g", 0.0537, 0.4287, 0.7907], ["O", "6g", 0.0575, 0.6206, 0.9058]], "relaxed_in": "r²SCAN", "starting_structure": "a measured one from the Crystallography Open Database"}, "values": {"gap_slope_with_pressure_meV_per_GPa": null, "gap_slope_with_log_volume_eV": null, "least_direct_gap_slope_with_log_volume_eV": -4.05, "hydrostatic_bulk_modulus_GPa": 178}, "ground_state": {"method": "r²SCAN", "program": "dft", "energy_above_hull_meV_per_atom": 0, "band_gap_eV": 2.64, "magnetic_order": "none"}, "notes_on_the_results": {"notes": ["With 2% less and more volume (steps of 0.02 in ln V), and the shape and atoms relaxed, the pressure changes by +3.65 and −3.48 GPa, which is a bulk modulus of 178 GPa. Each 1% of volume changes a by 0.35% and c by 0.31%.", "The r²SCAN gap changes by +50 meV when squeezed and by −37 meV when stretched. Those make no single slope. The squeezed side alone gives a dE/d ln V of −2.50 eV and the stretched side −1.83, and neither counts as a result.", "The least direct gap changes by +81 meV when squeezed and by −82 meV when stretched, so its dE/d ln V is −4.05 eV and its dE/dP is 22.7 meV per GPa.", "In this method a strain lowers the structure's energy, so it is mechanically unstable, and these results are for it with its symmetry kept."]}, "run_times": {"this_property": ["r²SCAN relaxation in a fixed cell, 7 runs (54 atoms, 72 k-points): from 49 s (3 steps) to 2.8 min (8 steps) on 16 vCPUs (AMD EPYC), summing to 11 min.", "r²SCAN single point with band energies, 3 runs (54 atoms, 36 k-points, bands at 13 k-points): 19 to 23 s each on 16 vCPUs, summing to 62 s.", "Together these used 3.3 vCPU-hours."]}}